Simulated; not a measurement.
{"material": "amorphous Al₆₇Ta₃₃ oxide", "family": "amorphous high-κ oxides", "design": {"base": "Al", "second": "Ta", "second_percent": 33, "third": null, "third_percent": 0, "fourth": null, "fourth_percent": 0, "nitrogen": 0}, "nominal_atomic_percent": {"Al": 23.67, "O": 64.66, "Ta": 11.66}, "method": "One cell of this glass, which learned potentials quenched from the melt and DFT then relaxed. One cell's values scatter about the glass's. Springs kept the hot anions from pairing. So fast a quench leaves more disorder than a real glass has, and the composition may really crystallise or unmix. VASP then calculated the cells in r²SCAN+rVV10 at one k-point, without spin. A cell counts as relaxed if no force is over 0.15 eV/Å. A learned potential proposes how the ions follow a strain or a field, and directions in which it slides are pinned. That can leave one cell's modulus a fifth too high. The moduli are Voigt's averages, an upper bound. Neighbours are counted within 1.32 times the cation's usual distance to its three nearest anions, and their means are over the cations. The mean bond length averages each kind of bond's median. The formation energy is from the elements' crystals and molecules, whose runs had their own cutoff and k-meshes, with no correction. The electrons' responses are plain r²SCAN's. The spectrum is of independent electrons on a finer mesh, with the empty bands raised by HSE06's shift. Tauc's line is fitted where α is 30,000 to 200,000 per cm, and no gap is given where it ends well below the cells' lowest transitions. The index is at 633 nm, from ε∞ in a finite field, with that spectrum's dispersion.", "check_against_measurements": {"summary": "Against measurements on dense films and bulk glasses of oxides and oxynitrides, this method's mean error, and its root-mean-square error in a change, were: density 1% low and 5% (45 cases); Young's modulus 18% low and 21% (29 cases); index 1% high and 3% (34 cases); dielectric constant κ 3% low and 37% (76 cases); Tauc gap 13% low and 23% (31 cases, and 1 with no value). Over amorphous materials of all sorts, they were 1% high and 2% for 50 bond lengths, and 1% high and 13% for 53 coordination numbers. No formation energy or thermal conductivity was compared.", "properties": {"density": {"bar": "met", "least_change_taken_as_resolved": "12%"}, "Young's modulus": {"bar": "missed, with an error in a change of 21% (23% among films), against a bar of 11% and 64% for predicting no change", "least_change_taken_as_resolved": "26%"}, "refractive index": {"bar": "missed, with an error in a change of 4.1% among films, against a bar of 3.5% and 19% for predicting no change", "least_change_taken_as_resolved": "7%"}, "dielectric constant κ": {"bar": "missed, with an error in a change of 37% (45% among films), against a bar of 15% and 90% for predicting no change", "least_change_taken_as_resolved": "57%"}, "Tauc gap": {"bar": "missed, with an error in a change of 23%, against a bar of 9% and 39% for predicting no change", "least_change_taken_as_resolved": "26%"}, "mean bond length": {"bar": "missed, with an error in a change of 2.7% among films, against a bar of 2% and 22% for predicting no change", "least_change_taken_as_resolved": "4%"}, "mean coordination number": {"bar": "missed, with an error in a change of 13% (15% among films), against a bar of 10% and 69% for predicting no change", "least_change_taken_as_resolved": "17%"}}}, "atoms_in_the_cell": {"Al": 24, "O": 66, "Ta": 12}, "density_g_per_cm3": 5.251, "youngs_modulus_gpa": 132.479, "mean_coordination": 4.889, "mean_bond_length_angstrom": 1.864, "formation_energy_ev_per_atom": -3.101, "static_dielectric_constant": 10.177, "refractive_index": 1.849, "tauc_gap_ev": 5.05, "bulk_modulus_gpa": 100.156, "shear_modulus_gpa": 51.768, "electronic_dielectric_constant": 3.327, "hse06_gap_between_levels_at_gamma_ev": 4.626, "failures": [], "structure_from_the_learned_potential": {"cubic_cell_side_angstrom": 10.711, "positions_angstrom": {"Al": [[3.665, 6.002, 9.877], [0.107, 5.118, 3.795], [10.666, 7.978, 5.87], [1.973, 3.329, 6.124], [6.36, 7.308, 8.381], [2.862, 3.285, 9.306], [9.383, 10.165, 4.226], [10.617, 0.123, 9.573], [8.18, 4.797, 1.591], [4.328, 1.871, 6.892], [5.694, 10.527, 8.007], [5.679, 10.627, 1.523], [5.29, 4.542, 7.801], [10.371, 2.435, 5.162], [9.741, 6.744, 1.15], [2.808, 8.799, 5.199], [0.852, 7.965, 3.015], [8.229, 4.971, 9.187], [8.05, 8.747, 10.523], [5.142, 6.83, 5.553], [9.617, 8.302, 8.351], [2.835, 6.536, 6.853], [0.482, 0.323, 6.78], [4.814, 8.603, 10.372]], "O": [[4.197, 0.726, 8.396], [1.18, 0.035, 0.189], [4.236, 4.401, 9.274], [2.543, 6.428, 8.578], [5.123, 6.936, 9.732], [8.116, 3.147, 1.974], [10.165, 0.678, 5.171], [2.978, 6.03, 0.787], [8.33, 7.842, 1.31], [4.217, 9.942, 4.533], [1.384, 4.199, 9.632], [5.657, 3.071, 6.87], [9.897, 0.83, 8.075], [9.151, 7.522, 6.783], [1.408, 6.195, 3.223], [6.735, 5.78, 1.816], [3.929, 7.901, 6.204], [4.315, 10.47, 0.43], [0.73, 2.178, 6.552], [2.699, 2.0, 10.528], [9.646, 5.439, 2.431], [9.456, 1.312, 10.39], [5.54, 0.44, 6.35], [9.993, 6.155, 5.008], [7.598, 7.359, 3.842], [3.708, 4.823, 3.127], [6.264, 9.571, 2.888], [7.044, 0.531, 8.803], [6.417, 9.03, 0.467], [7.157, 1.413, 4.346], [0.312, 7.828, 1.408], [6.725, 5.467, 8.347], [9.632, 4.755, 8.124], [6.556, 7.371, 6.481], [2.804, 2.328, 2.694], [1.625, 7.555, 5.935], [0.866, 3.646, 4.53], [8.861, 5.516, 0.067], [7.811, 3.311, 9.578], [5.219, 3.33, 1.098], [1.6, 5.031, 6.733], [10.457, 8.719, 4.229], [7.037, 0.864, 1.023], [5.969, 3.587, 3.993], [1.461, 0.156, 8.443], [10.604, 9.312, 7.084], [9.191, 0.15, 2.638], [1.717, 0.137, 2.803], [4.882, 1.035, 3.02], [9.535, 9.444, 9.785], [8.161, 2.358, 6.868], [0.006, 7.054, 8.985], [0.025, 2.307, 1.715], [3.018, 2.891, 7.594], [8.989, 3.347, 4.604], [4.396, 5.527, 6.565], [2.02, 10.447, 5.508], [3.348, 2.145, 5.307], [5.049, 6.965, 3.776], [3.142, 8.887, 9.668], [2.558, 8.287, 3.439], [5.605, 8.956, 8.604], [7.828, 9.715, 5.048], [4.617, 7.778, 1.499], [7.961, 7.725, 9.073], [7.28, 5.026, 5.668]], "Ta": [[0.657, 5.403, 8.419], [8.344, 1.797, 8.632], [3.054, 0.672, 4.063], [8.147, 6.633, 5.43], [6.452, 7.572, 2.221], [8.711, 1.497, 1.446], [7.27, 3.119, 5.32], [3.324, 6.551, 2.544], [6.247, 10.554, 4.575], [1.589, 1.497, 1.428], [2.898, 10.685, 9.69], [4.643, 3.178, 2.72]]}}, "structure_relaxed_by_dft": {"cubic_cell_side_angstrom": 10.701, "positions_angstrom": {"Al": [[3.662, 5.993, 9.876], [0.095, 5.11, 3.79], [10.65, 7.942, 5.858], [1.975, 3.334, 6.113], [6.352, 7.309, 8.374], [2.865, 3.277, 9.302], [9.374, 10.151, 4.228], [10.61, 0.129, 9.557], [8.161, 4.799, 1.581], [4.323, 1.871, 6.882], [5.682, 10.52, 8.004], [5.672, 10.627, 1.528], [5.29, 4.539, 7.792], [10.369, 2.436, 5.161], [9.744, 6.738, 1.135], [2.809, 8.79, 5.196], [0.85, 7.959, 3.01], [8.216, 4.963, 9.18], [8.047, 8.759, 10.505], [5.132, 6.827, 5.546], [9.61, 8.296, 8.341], [2.83, 6.531, 6.849], [0.475, 0.319, 6.77], [4.802, 8.588, 10.375]], "O": [[4.184, 0.723, 8.386], [1.177, 0.034, 0.187], [4.237, 4.398, 9.264], [2.541, 6.416, 8.577], [5.12, 6.925, 9.72], [8.096, 3.15, 1.981], [10.15, 0.68, 5.169], [2.972, 6.005, 0.79], [8.334, 7.845, 1.298], [4.222, 9.927, 4.526], [1.38, 4.181, 9.638], [5.657, 3.068, 6.866], [9.888, 0.833, 8.059], [9.143, 7.498, 6.789], [1.403, 6.192, 3.228], [6.713, 5.779, 1.776], [3.929, 7.901, 6.212], [4.307, 10.455, 0.434], [0.744, 2.167, 6.543], [2.706, 1.992, 10.518], [9.628, 5.44, 2.425], [9.46, 1.321, 10.38], [5.526, 0.443, 6.348], [9.99, 6.168, 4.999], [7.593, 7.352, 3.811], [3.693, 4.812, 3.142], [6.269, 9.568, 2.882], [7.043, 0.521, 8.792], [6.411, 9.013, 0.467], [7.16, 1.402, 4.351], [0.327, 7.824, 1.399], [6.725, 5.469, 8.327], [9.626, 4.717, 8.127], [6.548, 7.378, 6.47], [2.798, 2.321, 2.693], [1.627, 7.543, 5.927], [0.873, 3.65, 4.532], [8.856, 5.517, 0.061], [7.777, 3.31, 9.589], [5.204, 3.33, 1.094], [1.599, 5.025, 6.73], [10.448, 8.713, 4.223], [7.043, 0.848, 1.011], [5.974, 3.583, 3.982], [1.458, 0.149, 8.427], [10.592, 9.295, 7.065], [9.178, 0.147, 2.642], [1.713, 0.137, 2.8], [4.886, 1.032, 3.021], [9.533, 9.439, 9.773], [8.165, 2.379, 6.867], [10.7, 7.043, 8.991], [0.016, 2.321, 1.736], [3.018, 2.889, 7.586], [8.996, 3.356, 4.589], [4.393, 5.526, 6.563], [2.024, 10.436, 5.506], [3.353, 2.163, 5.291], [5.029, 6.964, 3.772], [3.132, 8.859, 9.673], [2.552, 8.288, 3.439], [5.592, 8.949, 8.599], [7.831, 9.683, 5.061], [4.608, 7.775, 1.493], [7.949, 7.736, 9.061], [7.271, 5.027, 5.65]], "Ta": [[0.66, 5.394, 8.423], [8.336, 1.802, 8.64], [3.051, 0.674, 4.061], [8.13, 6.639, 5.421], [6.464, 7.577, 2.191], [8.71, 1.505, 1.452], [7.274, 3.116, 5.316], [3.32, 6.546, 2.547], [6.246, 10.529, 4.579], [1.58, 1.501, 1.425], [2.889, 10.662, 9.686], [4.636, 3.177, 2.724]]}}, "run_times": ["melt and quench on the learned potential PET-MAD-S 1.6 (with VASP's single points, to correct its pressure), 6 runs (96 to 102 atoms): 2,955 to 7,407 s each on 4 vCPUs (AMD EPYC, Intel Xeon).", "r²SCAN+rVV10 relaxation in VASP, 6 runs (96 to 102 atoms): 256 to 837 s each on 16 vCPUs (AMD EPYC, Intel Xeon).", "r²SCAN response to a field in VASP, 4 runs (102 atoms): 741 to 1,943 s each on 16 vCPUs (AMD EPYC, Intel Xeon).", "r²SCAN+rVV10 force constants in VASP, 4 runs (102 atoms): 464 to 2,838 s each on 16 vCPUs (AMD EPYC, Intel Xeon).", "r²SCAN+rVV10 elastic constants in VASP, 6 runs (96 to 102 atoms): 625 to 1,317 s each on 16 vCPUs (AMD EPYC, Intel Xeon).", "HSE06 levels in VASP, 4 runs (102 atoms): 121 to 168 s each on 16 vCPUs (AMD EPYC, Intel Xeon).", "r²SCAN optical spectrum in VASP, 4 runs (102 atoms): 426 to 639 s each on 16 vCPUs (AMD EPYC, Intel Xeon)."]}